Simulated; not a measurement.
{"formula": "LiLaSn2", "space_group": "Cmcm", "property": "phonon-limited electrical resistivity", "method": {"name": "An attempt at harmonic phonons and their coupling to the electrons by linear response in r²SCAN, without spin–orbit coupling", "program": "dft", "known_error": "In our tests, several metals that have been made had an imaginary phonon in PBEsol, and of the 48 that didn't, three had one in r²SCAN."}, "structure": {"cell": {"a": 4.615, "b": 19.304, "c": 4.542}, "sites": [["Li", "4c", 0, 0.1758, 0.25], ["La", "4c", 0, 0.3935, 0.25], ["Sn", "4c", 0, 0.0435, 0.25], ["Sn", "4c", 0, 0.7495, 0.25]], "relaxed_in": "r²SCAN", "starting_structure": "a calculated one from the Materials Project"}, "values": {"resistivity_300K_microohm_cm": null}, "ground_state": {"method": "r²SCAN", "program": "dft", "energy_above_hull_meV_per_atom": 0, "magnetic_order": "none"}, "notes_on_the_results": {"notes": ["No value is given. In r²SCAN it has an imaginary harmonic phonon, of 3.4i meV at Γ. The crystal may distort, or be held by its atoms' own motion, or the functional may be wrong. A mode this small can also come from too few k-points. In that phonon, Li has 55% of the atoms' mean square displacement and Sn 45%. That displacement is 100% along a. Of the mean square motion between Li and its nearest neighbours (Sn), nearly all is across the bonds."]}, "run_times": {"this_property": ["r²SCAN single point, 2 runs (8 atoms): 6 s (48 k-points) and 17 s (448 k-points) on 4 vCPUs (AMD EPYC).", "r²SCAN relaxation (8 atoms, 196 k-points, 4 steps): 9 s on 16 vCPUs (AMD EPYC).", "r²SCAN DFPT electron–phonon coupling with its ground state, Boltzmann resistivity and Eliashberg equations, stopped early after an imaginary phonon (8 atoms, 243 k-points, 9-point q-mesh): 2.5 min on 60 vCPUs (Intel Xeon).", "Together these used 2.6 vCPU-hours."]}}